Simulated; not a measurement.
{"formula": "La15In4Ga", "space_group": "P4/mmm", "property": "Bader charges", "method": {"name": "r²SCAN, with Bader's analysis of the density", "program": "our DFT code", "known_error": "In our tests on over 100 crystals, our DFT code's and VASP's mean charges of an element differed by 0.01 e in the median, and by about 0.3 e at most, in perchlorates, where our DFT code's match a calculation with all the electrons."}, "notes": ["Sites are numbered by element in the order of the structure's list, and are given only where an element's atoms differ by 0.05 e or more.", "A Bader charge is not an oxidation state: in a salt it's usually smaller, and in an alloy it also counts how the atoms share the space.", "Our own script averages the atoms' charges, and gives any maximum of the density on a bond between two like atoms of a non-metal or metalloid to those atoms.", "Electrons between the atoms, as in an electride, count as an atom's unless the density has a maximum there."], "caution": "The crystal's structure or ground state is in some doubt; see the notes after the results.", "structure": {"cell": {"a": 5.05, "c": 25.232}, "sites": [["La", "1a", 0, 0, 0], ["La", "2e", 0, 0.5, 0.5], ["La", "2g", 0, 0, 0.1959], ["La", "2g", 0, 0, 0.3989], ["La", "4i", 0, 0.5, 0.0953], ["La", "4i", 0, 0.5, 0.2978], ["In", "2h", 0.5, 0.5, 0.197], ["In", "2h", 0.5, 0.5, 0.3988], ["Ga", "1c", 0.5, 0.5, 0]], "relaxed_in": "r²SCAN", "starting_structure": "a calculated one from the Alexandria database"}, "values": {"mean_charges_e": {"La": 0.57, "In": -1.72, "Ga": -1.68}, "charges_of_unlike_sites_e": {"La1": 0.47, "La2": 0.57, "La3": 0.61, "La4": 0.59, "La5": 0.57, "La6": 0.57}, "mean_basin_volumes_Å3": {"La": 29.7, "In": 40.6, "Ga": 35.6}}, "ground_state": {"method": "r²SCAN", "program": "our DFT code", "energy_above_hull_meV_per_atom": 21, "magnetic_order": "ferromagnetic", "kind_of_order_is_decided_in_this_method": false}, "notes_on_the_results": {"notes": ["The remaining notes are on the crystal's structure and ground state.", "The magnetic order is undecided, since the lowest states are too close to rank with confidence. DFT often gives a metal weak moments that the real one lacks, so this one's may not be real."]}, "run_times": {"this_property": ["Our DFT code, r²SCAN single point with Bader charges (20 atoms, 507 k-points, spin-polarised): 3.1 min on 16 vCPUs (AMD EPYC)."]}}